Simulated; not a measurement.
{"formula": "CuAlOSe", "space_group": "P4/nmm", "property": "Bader charges", "method": {"name": "r²SCAN, with Bader's analysis of the density", "program": "our DFT code", "known_error": "In our tests on over 100 crystals, our DFT code's and VASP's mean charges of an element differed by 0.01 e in the median, and by about 0.3 e at most, in perchlorates, where our DFT code's match a calculation with all the electrons."}, "notes": ["A Bader charge is not an oxidation state: in a salt it's usually smaller, and in an alloy it also counts how the atoms share the space.", "Our own script averages the atoms' charges, and gives any maximum of the density on a bond between two like atoms of a non-metal or metalloid to those atoms.", "Electrons between the atoms, as in an electride, count as an atom's unless the density has a maximum there.", "The remaining notes are on the crystal's structure and ground state.", "r²SCAN puts Cu's and Ag's filled d levels too high, so such a compound's gap is typically 0.6 to 1.1 eV too narrow, and can close."], "values": {"mean_charges_e": {"Cu": 0.35, "Al": 2.37, "O": -1.77, "Se": -0.95}, "mean_basin_volumes_Å3": {"Cu": 11.7, "Al": 5.8, "O": 12.4, "Se": 24.3}}, "structure": {"origin_choice": 2, "cell": {"a": 3.521, "c": 8.746}, "sites": [["Cu", "2a", 0.75, 0.25, 0], ["Al", "2c", 0.25, 0.25, 0.4087], ["O", "2b", 0.75, 0.25, 0.5], ["Se", "2c", 0.25, 0.25, 0.7985]], "relaxed_in": "r²SCAN", "starting_structure": "a calculated one from the Open Quantum Materials Database"}, "ground_state": {"method": "r²SCAN", "program": "our DFT code", "energy_above_hull_meV_per_atom": 447, "magnetic_order": "none"}, "run_times": {"this_property": ["Our DFT code, r²SCAN single point with Bader charges (8 atoms, 784 k-points): 14 s on 4 vCPUs (AMD EPYC)."]}}